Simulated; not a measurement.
{"formula": "ErMoO4F", "space_group": "P2_1/c", "property": "point defect", "of": {"defect": "Co on Mo's site"}, "method": {"name": "r²SCAN supercell at one k-point, searched from several starting structures in PBEsol, corrected for its size, and set against HSE06's band edges", "program": "VASP 6.6.1, with our DFT code for the band edges and the permittivity, and pydefect 0.10.1 for the correction", "known_error": "Twenty-nine levels of Ti to Cu, nearly all in tetrahedral semiconductors, were 0.2 eV from measured ones on average, but both in gaps of over 3.5 eV were 0.8 too high; formation energies were 0.5 eV off for Schottky and Frenkel pairs, nearly all in halides, and a like calculation of neutral oxygen vacancies was 0.8 eV off."}, "notes": ["Charges from +1 to −4 were calculated, in a supercell of 84 atoms whose images lie 9.8 Å apart. There, at one mean-value k-point, away from Γ, VASP relaxed 30 defect structures with PBEsol, and then, with r²SCAN, the best at each charge that the defect held. A relaxation stops, often at its first step in the second functional, once it is predicted to gain under 4 meV more in the first or 8 meV in the second, and that gain is counted. One that runs out of steps may have up to 50 meV left. The size correction (after Kumagai and Oba) uses a static permittivity of 8.9 to 11.6 by axis.", "Aligned by the mean electrostatic potential, HSE06's valence-band top lies 0.72 eV below r²SCAN's, and its conduction-band bottom 0.38 eV above r²SCAN's, whose gap is 4.14 eV with the supercell's settings. The 4f electrons of Er are held in the core, so any band edge, level or trapping that they would bring is left out. Unless it is said below, a deep level stays put while those edges move, so its depth changes by that edge's shift.", "The remaining notes are on the crystal's structure and ground state.", "Er is calculated as trivalent, with its 4f electrons held in the core, so their moment and levels are left out. Its PAW file is pslibrary's, regenerated with an added f projector that was set by agreement with VASP.", "The gap in r²SCAN is usually too narrow, but the 4f levels that are left out, above all Pr's and Tb's, can really lie inside a wide gap, and make the real one narrower still."], "caution": "Some of these results are doubtful; see the notes after them.", "structure": {"cell": {"a": 5.161, "b": 12.183, "c": 6.587, "beta": 113.22}, "sites": [["Er", "4e", 0.1388, 0.0506, 0.3006], ["Mo", "4e", 0.4221, 0.1437, 0.871], ["O", "4e", 0.1905, 0.0651, 0.9625], ["O", "4e", 0.2602, 0.6536, 0.4039], ["O", "4e", 0.3081, 0.2219, 0.2945], ["O", "4e", 0.4976, 0.069, 0.6628], ["F", "4e", 0.0427, 0.5984, 0.9623]], "relaxed_in": "r²SCAN", "starting_structure": "a calculated one from the Materials Project"}, "values": {"host_band_gap_eV": 5.24, "stable_charges": [1, 0, -1, -2, -3], "transition_levels": [{"charges": "+1/0", "above_valence_band_eV": 1.38, "below_conduction_band_eV": 3.86}, {"charges": "0/-1", "above_valence_band_eV": 2.23, "below_conduction_band_eV": 3.0}, {"charges": "-1/-2", "above_valence_band_eV": 2.93, "below_conduction_band_eV": 2.3}, {"charges": "-2/-3", "above_valence_band_eV": 4.55, "below_conduction_band_eV": 0.69}], "formation_energy_with_fermi_level_at_valence_band_top_eV": {"+1": 3.24, "0": 4.62, "-1": 6.86, "-2": 9.79, "-3": 14.34}, "formation_energy_with_fermi_level_in_mid_gap_eV": 4.24, "growth_for_these_energies": {"favours_the_defect": "most", "chemical_potentials_from_elements_at_0_K_eV": {"Co": -1.72, "Mo": -5.49}, "in_equilibrium_with": ["O₂ gas at 1000 K and 1 bar", "solid Co₃O₄ from the Materials Project", "solid Er₃O₂F₅ from the Materials Project", "solid Er₂MoO₆ from the Materials Project"]}, "unpaired_electrons": {"+1": 2, "0": null, "-1": 4, "-2": 5, "-3": 4}, "capture_of_a_carrier": {"charge_before": -2, "captures": "hole", "zero_phonon_line_eV": 2.93, "relaxation_energy_eV": 0.89, "mean_phonon_energy_meV": 71, "huang_rhys_factor": 12.5, "classical_barrier_to_nonradiative_capture_eV": 1.18, "emission_peak_if_radiative_eV": 2.05, "emission_width_at_300_K_eV": 0.63}}, "ground_state": {"method": "r²SCAN", "program": "our DFT code", "energy_above_hull_meV_per_atom": 0, "magnetic_order_without_4f_moments": "none"}, "notes_on_the_results": {"notes": ["At a charge of −3, with four unpaired electrons and 76% of the atoms' spin on one Co, it has 4 O at 1.75 to 1.99 Å, where Mo had 4 O at 1.73 to 1.81 Å. At a charge of −2, with five unpaired electrons and 65% of the atoms' spin on one Co, it has 4 O at 1.74 to 1.86 Å, where Mo had 4 O at 1.73 to 1.81 Å. At a charge of −1, with four unpaired electrons and 64% of the atoms' spin on one Co, it has 4 O at 1.67 to 1.82 Å, where Mo had 4 O at 1.73 to 1.81 Å. At a charge of 0, with one unpaired electron and 85% of the atoms' spin on one Co and two O, it has 4 O at 1.62 to 1.72 Å, where Mo had 4 O at 1.73 to 1.81 Å. At a charge of +1, with two unpaired electrons and 66% of the atoms' spin on one Co and one O, it has 4 O at 1.62 to 1.67 Å, where Mo had 4 O at 1.73 to 1.81 Å.", "At a charge of −2 the defect can capture a hole from the valence-band top, which frees 2.93 eV. The atoms then move, by 2.7 amu^½ Å in mass-weighted distance, and give 0.89 eV to phonons, so the emission peaks at 2.05 eV. Of that relaxation, 0.30 eV is the correction for the cell's size, mostly for the ions' polarisation beyond it. The motion and its forces are only those within the cell. By the forces that set off that motion, the phonons' mean energy is 71 meV, and so the Huang–Rhys factor is 13. That makes the band 0.59 eV wide at half its height in the cold, and 0.63 eV at 300 K. The two states' parabolas cross 1.2 eV up, which is the classical barrier to capture without light. Any error in HSE06's gap passes into these energies. Stiff modes rule the phonons' mean energy, so the Huang–Rhys factor is a lower bound. This isn't the light of a transition within Co's own d or f shells, which wasn't calculated. The hole is taken from its band's edge, though by this method it first traps itself in this crystal, by 0.66 eV, which would lower the zero-phonon line by as much. In our tests in GaN, this method's emission peaks were 0.15 to 0.9 eV too low.", "At a charge of 0, −3 and −4 at least one starting structure didn't settle, or rearranged the whole cell, and is left out. Where Co has a partly filled d or f shell, its levels are less sure, since r²SCAN misplaces such a shell. The spin isn't settled, since with three unpaired electrons the charge of 0 lies only about 0.01 eV higher than with one.", "F₂ and O₂ are taken as no richer than at 1000 K and 1 bar, and all else is at 0 K. With the Fermi level less than 0.46 eV below the conduction-band bottom its energy is below zero, so it would form until it had pushed the Fermi level back.", "The size correction reaches 1.6 eV, so the energy at a charge of −3 is less sure. By this method, the last electron at a charge of −3 is bound hardly more deeply, if at all, than one that traps itself in the perfect crystal, which gains 0.85 eV with its self-interaction avoided. So it may belong or pass to the host, and that charge may not be stable. Only the nearest neighbours are listed, so longer bonds may be left out. In such a compound of Mo, HSE06's gap may be too wide as well as too narrow, and the levels' depths err with it. The edges' error also passes into the formation energies of charged states, and of those with a shallow or localised carrier."]}, "run_times": {"this_property": ["Our DFT code, r²SCAN single point (28 atoms, 24 k-points): 15 s on 4 vCPUs (AMD EPYC).", "Our DFT code, HSE06 single point with band energies (28 atoms, 18 k-points, bands at 3 k-points): 3.5 min on 16 vCPUs (AMD EPYC).", "Our DFT code, r²SCAN single point with band energies (28 atoms, 48 k-points, bands at 4 k-points): 10 s on 16 vCPUs (AMD EPYC).", "Our DFT code, r²SCAN DFPT Γ-point phonons, permittivity and Born charges with their ground state (28 atoms, 24 k-points): 32 min on 16 vCPUs (Intel Xeon).", "pydefect, finite-size charge corrections, 31 runs: 2 to 3 s each on 4 vCPUs (AMD EPYC), summing to 72 s.", "Its runs, timed or not, include those on the perfect crystal, and any on an element, but not those behind its hull of competing phases."]}}